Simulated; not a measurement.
{"film": "amorphous In–Ga–Zn oxide (In:Ga:Zn = 2:1:2)", "defect": "an oxygen vacancy", "method": "Plane-wave PAW DFT in VASP 6.6.1, with the potentials In_d, Ga_d_GW, Zn, O and H, at 450 eV, in a periodic amorphous cell of about 72 metal atoms, made self-consistent at the one k-point (¼, ¼, ¼). Each run begins with a rough one in PBEsol, which in a charged cell gives a BRMIX warning, as it starts from neutral atoms. Every run is a single point at a structure that r²SCAN relaxed in our DFT code, in a cell that a learned potential had quenched. A defect's structure is a minimum from a search about one site. It needn't be the lowest there, nor its charge the stable one. The cell has one defect for about 100 O, and a uniform background cancels any charge. Its O are matched to the perfect film's by the least movement, which also names any vacant site, and a distance from the defect is from the nearest of that site and its H. r²SCAN and LAK are meta-GGAs, and HSE06 is a screened hybrid. A shift is a core electron's binding energy, as XPS sees it, less its element's mean in the perfect cell. An initial-state shift has no hole, and is that of the depth of r²SCAN's 1s level, for the metals too. A shift with the hole comes from the cost in total energy of taking an electron from one atom's O 1s, In 3d, Ga 2p or Zn 2p shell and out of the cell, while the valence electrons relax, without spin, and the atoms and the other core electrons are held. That cost less the 1s level's depth is set against its mean over eight O, or two atoms of that metal, drawn at random from the perfect cell, and the difference is added to the initial-state shift. A defect's cell is aligned with the perfect one on the levels of the half of the atoms that lie furthest from the defect. The atoms described are any hydroxyl's O, the nearest metal to any H on metal and, where electrons are trapped, the nearby metal or pair of metals whose spheres gain most s electrons in r²SCAN. Beside an H, those must also match the metals that hold the electrons in our DFT code. If that leaves no O or no metal, the most changed one is added, which is that within 4 Å whose 1s level the defect moves most, up or down. In, Ga and Zn count as bonded to O within 2.65, 2.35 and 2.5 Å, and to H within 2.45, 2.2 and 2.25, and H to O within 1.3.", "film's_making": "The film is modelled by 7 cubic, periodic and stoichiometric cells of 161 atoms, with no surface and no hydrogen of their own. A learned potential cooled each from a melt, at 10 K/ps from 1,900 to 700 K, at no pressure. 1 more of this film's cells was dropped for beginning to crystallise. r²SCAN relaxed the cells to zero pressure, though a cube keeps a shear stress of about 1 GPa, and aged them: it put a vacancy (neutral, and +2) or a proton at each O, or a hydride beside each metal atom, relaxed, undid that and relaxed again, and kept any form that was over 0.04 eV lower with no O–O or metal–metal bond. A wider search can still find lower ones. A sputtered or ALD film isn't made so, and its structure may differ.", "known_errors": "An initial-state shift can have the wrong sign beside a defect: in our first 450 or so defects, r²SCAN's hole added 0.4 to 1.0 eV at a hydroxyl, and took 0.3 to 1.0 eV from a metal with trapped electrons, 0.2 ± 0.1 from a hydride's metal and 0.1 ± 0.2 from an O beside a vacancy. Beside a charged defect that was alone, with no free carriers, the shifts would be roughly 0.2 eV higher for each positive charge and lower for each negative one, which can be 100% of them, and that isn't added. The few drawn atoms leave the zero of the shifts with a hole unsure by about 0.04 eV, or 8% of a shift of 0.5 eV. In five defects' cells, a cutoff of 600 eV or four k-points moved r²SCAN's shifts by at most 0.01 eV, or 2% of their mean size. Between gases, such shifts were within about 5% of those of PySCF with all electrons, though each metal had only two or three gases. No larger cell was tried, and no second code has repeated a film.", "lab_check": "Against hydroxyls' measured O 1s shifts in eight crystalline hydroxides and oxyhydroxides, r²SCAN's were 14% (0.16 eV) off on average, mostly too small, which passes our bar of 25%. LAK's and HSE06's were 12% off. In amorphous InGaZnO₄, ZnGa₂O₄ and ZnAl₂O₄, seven separations of O 1s from a metal's line, less the same in that metal's own oxide, were 92% (0.23 eV) off in r²SCAN, which misses that bar, though the sources themselves scatter by 0.1 to 0.3 eV. The shifts of metal–metal bonds in GaSe and InSe had the right sign and were 33% too small, but are too few for a test. No shift at a vacancy or a hydride was checked.", "series": "XPS shifts: oxygen vacancies in amorphous In–Ga–Zn oxide (In:Ga:Zn = 2:1:2)", "cell": {"name": "cell 7, site 113", "atoms_with_no_defect": "In28 Ga14 Zn28 O91", "side_Å": 12.69, "film's_density_g/cm³": 6.03}, "charge": "+2", "metals_about_the_vacant_site_in_the_perfect_film": "InGaZn", "atoms_within_4_Å_of_the_defect_or_described_below,_by_their_numbers_in_this_cell,_xyz_in_Å": "the vacant site: 0.00 0.00 0.00; O 116: 1.79 -0.43 1.70; Zn 66: -1.00 1.47 -1.98; Zn 44: 0.20 -1.14 2.44; Ga 41: 2.64 -0.89 0.20; O 124: -2.47 0.89 -0.97; O 136: -1.70 -1.09 1.99; O 119: 2.73 -0.09 -1.45; In 21: -1.52 -2.67 0.38; O 95: 0.02 0.38 -3.07; O 115: -0.14 -3.15 -1.22; O 113: 2.57 2.24 1.03; O 123: -1.73 2.90 1.16; O 91: 0.03 -3.06 1.88; Ga 36: -3.05 1.92 0.38; Zn 62: 2.11 1.33 2.66; O 93: -3.18 -1.88 -0.63; In 12: 1.99 0.75 -3.17; O 83: 2.74 -2.76 -0.03; O 86: -0.88 3.38 -1.85; Zn 67: 1.78 -3.11 -1.71", "about_this_form": ["The film doesn't go back once this defect is undone, so its changes include a lasting rearrangement."], "atoms": [{"line": "O 1s of atom 83", "is": "the most changed O within 4 Å", "neighbours_(and_how_many_O_each_metal_has)": "Ga at 1.89 Å (4 O), Zn at 1.97 Å (4 O), Zn at 2.01 Å (4 O), In at 2.25 Å (6 O)", "from_the_defect_Å": 3.89, "in_the_perfect_film": "Zn at 1.91 Å (4 O), Zn at 1.91 Å (4 O), In at 2.07 Å (6 O)", "moved_from_there_Å": 0.31, "initial-state_shift_in_r²SCAN_eV": 0.69, "of_which_the_change_from_the_perfect_film_eV": 1.14, "shift_with_the_hole_eV": {"r²SCAN": 0.69, "LAK": 0.67, "HSE06": 0.71}}, {"line": "Zn 2p of atom 44", "is": "the most changed metal within 4 Å", "neighbours": "O at 1.90, 1.95, 2.00 and 2.02 Å; nearest metal Zn at 3.06 Å", "from_the_defect_Å": 2.7, "in_the_perfect_film": "O at 1.93, 1.94, 2.05 and 2.29 Å; nearest metal Zn at 2.96 Å", "moved_from_there_Å": 0.46, "initial-state_shift_in_r²SCAN_eV": 0.06, "of_which_the_change_from_the_perfect_film_eV": -0.68, "shift_with_the_hole_eV": {"r²SCAN": 0.01, "LAK": -0.04, "HSE06": 0.04}}], "other_atoms_within_4_Å": {"columns": "the atom (and its neighbours), its distance from the defect in Å, its initial-state shift in r²SCAN, and the change in that from the perfect film, in eV", "rows": ["O 116 (GaZn2, was GaZn3) 2.51 0.02 -0.46", "Zn 66 (4 O) 2.66 0.43 0.36", "Ga 41 (4 O) 2.80 0.27 0.16", "O 124 (InGaZn) 2.80 0.41 0.34", "O 136 (InGaZn, was InGaZn2) 2.84 -0.07 0.14", "O 119 (In2Ga) 3.09 0.25 -0.27", "In 21 (5 O) 3.10 0.46 0.01", "O 95 (In2Zn) 3.10 0.05 0.35", "O 115 (InZn3) 3.38 0.31 0.13", "O 113 (GaZn2, was Ga2Zn2) 3.56 -0.77 -0.92", "O 123 (In2Ga) 3.57 0.46 0.05", "O 91 (InZn3) 3.59 0.07 -0.04", "Ga 36 (4 O) 3.63 0.10 0.01", "Zn 62 (4 O, was 5 O) 3.65 -0.45 -0.32", "O 93 (In4) 3.75 0.16 0.21", "In 12 (4 O) 3.82 0.11 -0.03", "O 86 (In2GaZn) 3.95 0.59 0.17", "Zn 67 (4 O) 3.97 0.15 0.26"]}, "initial-state_shifts_in_r²SCAN_of_the_cell's_90_O": {"mean_change_from_the_perfect_film_of_the_12_within_4_Å_eV": 0.07, "greatest_eV": {"here": 0.84, "at_the_same_sites_in_the_perfect_film": 0.9}, "number_over_+0.8_eV": {"here": 3, "at_the_same_sites_in_the_perfect_film": 1}}, "rough_addition_to_the_shifts_beside_the_defect_if_it_were_alone,_with_no_background_or_free_carriers,_as_a_point_charge_in_the_film's_calculated_static_permittivity_eV": 0.4, "mean_seconds_for_one_hole_on_16_vCPUs,_with_the_last_two_starting_from_r²SCAN's_orbitals": {"the start in PBEsol": 207, "r²SCAN": 324, "LAK": 416, "HSE06": 2008}, "run_times": ["r²SCAN ground state, with core levels and field gradients, in VASP, 2 runs (160 to 161 atoms): 456 to 686 s each on 16 vCPUs (AMD EPYC, Intel Xeon).", "single points with a core hole in r²SCAN, then LAK, then HSE06, in VASP, 2 runs (160 atoms): 2,817 to 3,098 s each on 16 vCPUs (Intel Xeon).", "LAK ground state, with core levels and field gradients, in VASP (160 atoms): 687 s on 16 vCPUs (AMD EPYC).", "HSE06 ground state, with core levels and field gradients, in VASP (160 atoms): 2,171 s on 16 vCPUs (AMD EPYC)."]}